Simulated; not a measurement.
{"formula": "Eu2H3I", "space_group": "P-3m1", "property": "magnetic ordering temperature, exchange couplings and magnons", "method": {"name": "r²SCAN+U (U = 5.4 eV on Eu) linear response, with a classical Monte Carlo", "program": "The DFT code and UppASD 6.0.2", "known_error": "It gave 0.5 to 2.9 times the measured one, and came within a quarter for none."}, "notes": ["These values belong to the calculated collinear order, which may well not be the real one, and another order would have others.", "The spins are turned slightly, with all the electrons free to relax, and the energy is mapped on E = −Σ J e·e over pairs of unit vectors, so a positive J favours parallel spins.", "The model leaves out anisotropy, which can hold a collinear order against a small gain.", "The Curie–Weiss temperature is much rougher than an ordering temperature, and can have the wrong sign where couplings compete.", "A coupling's neighbours are the number of such pairs that an atom of its first site has, on average.", "With the same couplings, quantum spins S would have mean-field and Curie–Weiss temperatures (S + 1)/S times as large as these classical ones.", "The model leaves out the spins' dipolar energy, which matters where they order at a few kelvin.", "With a U the couplings and magnons may still be too strong. Classical spins order too low, which can hide that in the temperature.", "The values leave out spin–orbit coupling.", "The remaining notes are on the crystal's structure and ground state.", "r²SCAN can make the volume of a compound of divalent Eu 5% too small.", "r²SCAN puts europium's filled 4f states too high, so the real gap may be much wider than r²SCAN's.", "r²SCAN can choose the wrong magnetic order, or give one to a crystal that really has none."], "caution": "Some of these results are doubtful; see the notes after them.", "values": {"curie_temperature_K": null, "mean_field_temperature_K": null, "curie_weiss_temperature_K": 17, "model_keeps_the_order": false, "magnon_bandwidth_meV": null, "mean_spins_with_what_they_induce_μB": {"Eu": 7.0}, "chief_couplings": [{"pair": "Eu–Eu", "distance_Å": 3.58, "neighbours": 3, "J_meV": 1.69}, {"pair": "Eu–Eu", "distance_Å": 4.13, "neighbours": 6, "J_meV": -0.18}, {"pair": "Eu–Eu", "distance_Å": 5.39, "neighbours": 3, "J_meV": 0.13}, {"pair": "Eu–Eu", "distance_Å": 5.47, "neighbours": 3, "J_meV": 0.33}, {"pair": "Eu–Eu", "distance_Å": 6.79, "neighbours": 3, "J_meV": -0.27}]}, "structure": {"cell": {"a": 4.133, "c": 7.502}, "sites": [["Eu", "2d", "1/3", "2/3", 0.1777], ["H", "1a", 0, 0, 0], ["H", "2d", "1/3", "2/3", 0.8593], ["I", "1b", 0, 0, 0.5]], "relaxed_in": "r²SCAN", "starting_structure": "a calculated one, made by putting other elements into a structure from the Materials Project or the Crystallography Open Database and relaxing it with the learned potential PET-OMat"}, "ground_state": {"method": "r²SCAN", "program": "dft", "energy_above_hull_meV_per_atom": 1, "magnetic_order": "ferromagnetic", "kind_of_order_is_decided_in_this_method": false}, "notes_on_the_results": {"notes": ["Europium's couplings are weak, so they can be sensitive to the PAW data, to the U, and to the orbitals on which that acts, which here are orthogonalised pseudo-atomic ones.", "In this calculation it is an insulator.", "All of one atom's couplings add up to: Eu +4.47 meV. The model fades them out between 7 and 14 Å, and each sum is of the faded ones, though the chief couplings are given whole.", "Cooled in UppASD, the model ends in another collinear order, 0.48 meV per spin below this order. That gain is 17.6% of the cooled state's energy. In that state the Eu–Eu pairs at 5.39 Å that are parallel in this order have a mean cosine of −1.00, and the Eu–Eu pairs at 6.79 Å that are parallel in this order have a mean cosine of −1.00.", "In a classical Monte Carlo (UppASD) the cooled state orders at 13 K, against 21 K in mean field. Since that state isn't the collinear order that was calculated, neither of its temperatures is given as a value. Couplings from small turns may not hold so far from the calculated order, so they suggest only that turning some spins would lower it.", "The response is on a k-mesh of 196 points, with a smearing of 0.05 eV.", "The remaining notes are on the crystal's structure and ground state.", "The magnetic order is undecided, since the lowest states are too close to rank with confidence.", "The gap depends on the order: in r²SCAN and on the same k-points, another state, with opposed spins and no net moment, has a gap that is 0.24 eV wider."]}, "run_times": {"this_property": ["r²SCAN+U single point (6 atoms, 196 k-points, spin-polarised, light settings): 11 s on 4 vCPUs (Intel Xeon).", "r²SCAN+U single point with exchange couplings (6 atoms, 196 k-points, spin-polarised): 6.2 min on 4 vCPUs (Intel Xeon).", "UppASD, classical Heisenberg Monte Carlo temperature scan with the model's ground state (2 spins and 209 couplings per cell, supercells of some thousands of spins): 2.4 min on 2 vCPUs (AMD EPYC).", "Together these used 30 vCPU-minutes."]}}